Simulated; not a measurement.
{"formula": "Li2CaSn", "space_group": "Fm-3m", "property": "relaxed structure and formation energy", "method": {"name": "r²SCAN", "program": "dft", "known_error": "On alloys and other crystals with few anions or none in our tests, it missed measured formation enthalpies by 0.05 eV per atom and volumes by 1.5% on average. Its competing phases and elements may have used any of our builds. Put on one zero, their energies agreed within 0.13 meV per atom in nine of ten, but about one magnetic run in fifty ended in another state."}, "notes": ["A learned potential took the relaxation's first steps, and DFT finished it. No distortion of lower symmetry was looked for, except any that an order of spins or orbitals brings, so the crystal may be unstable against one.", "The values with spin–orbit coupling rest on a further run, with no atom moved. All the others leave it out.", "The hull is built from a list of measured and predicted phases of these elements, in the same method. Most of those were relaxed by a learned potential and then loosely by DFT, which in a few left the potential's cell as it was.", "The formation energy is relative to bcc Li, fcc Ca and grey Sn.", "The relaxed crystal is itself among the listed phases, one from the Materials Project.", "r²SCAN puts grey tin, the reference for Sn, about 0.1 eV per atom too far below white tin, the metal (against the real difference in Mehl et al., arXiv:2010.07168). So a metal's formation energy can be about 0.1 eV too high for each Sn atom, as our fit to measured intermetallics also finds, with a wide scatter. That changes its energy above the hull only where elemental Sn is a competing phase."], "caution": "Some of these results are doubtful; see the notes after them.", "values": {"formation_energy_eV_per_atom": -0.58, "energy_above_hull_meV_per_atom": 0, "cohesive_energy_eV_per_atom": 2.7, "band_gap_eV": 0.0, "states_at_fermi_level_per_eV_per_atom": 0.02, "unenhanced_sommerfeld_coefficient_mJ_per_K2_per_mol_of_atoms": 0.05, "density_g_per_cm3": 3.46, "volume_Å3_per_atom": 20.7, "magnetic_order": "none", "formation_energy_with_spin_orbit_eV_per_atom": -0.58, "band_gap_with_spin_orbit_eV": 0.0, "states_at_fermi_level_with_spin_orbit_per_eV_per_atom": 0.03, "dimensions_of_bonding": 3, "is_polar": false, "nearest_neighbours_Å": {"Li–Ca": 3.0, "Li–Sn": 3.0}, "neighbours": {"Li": "4 Sn at 3.00 Å, 4 Ca at 3.00 Å and 6 Li at 3.46 Å", "Ca": "8 Li at 3.00 Å and 6 Sn at 3.46 Å", "Sn": "8 Li at 3.00 Å and 6 Ca at 3.46 Å"}, "lowest_mixture_of_other_formulas": [{"formula": "Li17Sn4", "space_group": "F-43m", "share_of_atoms": 0.583, "formation_energy_eV_per_atom": -0.391, "structure_is_from": "the Materials Project"}, {"formula": "Ca2Sn", "space_group": "Pnma", "share_of_atoms": 0.333, "formation_energy_eV_per_atom": -0.766, "structure_is_from": "the Materials Project"}, {"formula": "LiCaSn", "space_group": "P3m1", "share_of_atoms": 0.083, "formation_energy_eV_per_atom": -0.64, "structure_is_from": "the Materials Project"}], "energy_above_that_mixture_meV_per_atom": -43}, "structure": {"cell": {"a": 6.919}, "sites": [["Li", "8c", 0.25, 0.25, 0.25], ["Ca", "4a", 0, 0, 0], ["Sn", "4b", 0.5, 0.5, 0.5]], "relaxed_in": "r²SCAN", "before_relaxation": {"source": "a calculated one from the Materials Project", "space_group": "Fm-3m", "cell": {"a": 6.907}, "sites": [["Li", "8c", 0.25, 0.25, 0.25], ["Ca", "4a", 0, 0, 0], ["Sn", "4b", 0.5, 0.5, 0.5]]}}, "notes_on_the_results": {"notes": ["The states at the Fermi level are averaged over about 0.1 eV. Its bands overlap so little that this average may be what gives it most of them, so they and the Sommerfeld coefficient are only rough.", "Learned potentials relaxed some other structures of this formula and put them higher, and DFT didn't calculate them. The nearest is in space group F-43m, and is estimated to lie about 95 meV per atom higher.", "No moments survive from a start with parallel spins.", "It has no gap, as the valence and conduction bands overlap, by at least 0.10 eV.", "With spin–orbit coupling it has no gap, as the valence and conduction bands overlap by at least 0.18 eV. Without it there is none, as they overlap by at least 0.10 eV. The two overlaps come from different k-points, so a change in them needn't all be the coupling's.", "Its bands, in r²SCAN, touch or overlap only slightly, and that functional can close a real gap."]}, "run_times": {"relaxation_and_ground_state": ["The learned potential PET-MAD, first guess at the structure, which DFT may not use (4 atoms): 10 s on 4 vCPUs (AMD EPYC).", "r²SCAN single point, 3 runs (4 atoms): from 2 s (7×7×7 k-mesh, spin-polarised, light settings) to 6 s (5×5×5 k-mesh, spin-polarised) on 4 vCPUs, summing to 11 s.", "r²SCAN relaxation, 2 runs (4 atoms, 4 steps): 4 s (8×8×8 k-mesh) and 8 s (14×14×14 k-mesh) on 4 vCPUs (AMD EPYC).", "r²SCAN single point with band energies, 3 runs (4 atoms, 8×8×8 k-mesh): from 3 s (bands at 108 k-points) to 5 s (bands at 298 k-points) on 4 vCPUs, summing to 11 s.", "r²SCAN single point with density of states (4 atoms, 12×12×12 k-mesh): 5 s on 4 vCPUs (AMD EPYC).", "r²SCAN+SOC single point with density of states (4 atoms, 12×12×12 k-mesh): 6 s on 16 vCPUs (Intel Xeon).", "r²SCAN+SOC single point with band energies (4 atoms, 12×12×12 k-mesh, bands at 7 k-points): 7 s on 4 vCPUs (Intel Xeon).", "Together these used 5.3 vCPU-minutes."]}}